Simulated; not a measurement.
{"formula": "Rh2Al5", "space_group": "P6_3/mmc", "property": "relaxed structure and formation energy", "method": {"name": "r²SCAN", "program": "dft", "known_error": "On alloys and other crystals with few anions or none in our tests, it missed measured formation enthalpies by 0.05 eV per atom and volumes by 1.5% on average."}, "notes": ["A learned potential took the relaxation's first steps, and DFT finished it. No distortion of lower symmetry was looked for, except any that an order of spins or orbitals brings, so the crystal may be unstable against one.", "The hull is built from a list of measured and predicted phases of these elements, in the same method. Most of those were relaxed by a learned potential and then loosely by DFT, which in a few left the potential's cell as it was.", "In our tests the cohesive energies of 22 transition metals missed by 0.4 eV per atom on average, and a compound carries its elements' errors in proportion.", "The states at the Fermi level are averaged over about 0.1 eV.", "A label such as Rh1 counts that element's sites, in the structure's order.", "The formation energy is relative to fcc Rh and fcc Al.", "Our list of phases has no other structure of this formula, so none was compared."], "structure": {"cell": {"a": 7.898, "c": 7.837}, "sites": [["Rh", "2c", "1/3", "2/3", 0.25], ["Rh", "6h", 0.8702, 0.7404, 0.25], ["Al", "2a", 0, 0, 0], ["Al", "6h", 0.5282, 0.0564, 0.25], ["Al", "12k", 0.192, 0.384, 0.0596]], "relaxed_in": "r²SCAN", "before_relaxation": {"source": "a calculated one from the Materials Project", "space_group": "P6_3/mmc", "cell": {"a": 7.899, "c": 7.829}, "sites": [["Rh", "2c", "1/3", "2/3", 0.25], ["Rh", "6h", 0.8702, 0.7404, 0.25], ["Al", "2a", 0, 0, 0], ["Al", "6h", 0.5282, 0.0564, 0.25], ["Al", "12k", 0.1919, 0.3838, 0.0598]]}}, "values": {"formation_energy_eV_per_atom": -0.797, "energy_above_hull_meV_per_atom": 0, "cohesive_energy_eV_per_atom": 4.92, "band_gap_eV": 0.0, "states_at_fermi_level_per_eV_per_atom": 0.08, "unenhanced_sommerfeld_coefficient_mJ_per_K2_per_mol_of_atoms": 0.2, "density_g_per_cm3": 5.35, "volume_Å3_per_atom": 15.12, "magnetic_order": "none", "dimensions_of_bonding": 3, "is_polar": false, "nearest_neighbours_Å": {"Rh–Al": 2.44}, "neighbours": {"Rh1": "9 Al (6 at 2.44 and 3 at 2.67 Å)", "Rh2": "10 Al at 2.46 to 2.76 Å and 2 Rh at 3.07 Å [icosahedron]", "Al1": "6 Rh at 2.64 Å and 6 Al at 2.67 Å [icosahedron]", "Al2": "3 Rh (2 at 2.46 and 1 at 2.67 Å) and 8 Al (4 at 2.81 and 4 at 3.09 Å)", "Al3": "4 Rh (1 at 2.44, 1 at 2.57 and 2 at 2.76 Å) and 8 Al at 2.67 to 3.09 Å"}, "lowest_mixture_of_other_formulas": [{"formula": "RhAl3", "space_group": "P6_3/mmc", "share_of_atoms": 0.857, "formation_energy_eV_per_atom": -0.695, "structure_is_by_analogy": true}, {"formula": "RhAl", "space_group": "Pm-3m", "share_of_atoms": 0.143, "formation_energy_eV_per_atom": -1.167, "structure_is_from": "the Materials Project"}], "energy_above_that_mixture_meV_per_atom": -34}, "notes_on_the_results": {"notes": ["The relaxed crystal is itself among the listed phases, one from the Materials Project, and the Materials Project or the COD lists a sample in its space group.", "No moments survive from a start with parallel spins."]}, "run_times": {"relaxation_and_ground_state": ["r²SCAN single point, 2 runs (28 atoms): 10 s (5×5×5 k-mesh, light settings) and 32 s (3×3×3 k-mesh, spin-polarised) on 4 vCPUs (AMD EPYC).", "r²SCAN single point, 2 runs (28 atoms): 7 s (5×5×5 k-mesh, spin-polarised, light settings) and 8 s (7×7×7 k-mesh) on 16 vCPUs (AMD EPYC).", "r²SCAN relaxation (28 atoms, 5×5×5 k-mesh, 4 steps): 14 s on 16 vCPUs (AMD EPYC).", "r²SCAN single point with band energies (28 atoms, 5×5×5 k-mesh, bands at 80 k-points): 25 s on 16 vCPUs (AMD EPYC).", "Together these used 17 vCPU-minutes."]}}